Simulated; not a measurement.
{"formula": "Hg2PaBr4", "space_group": "C2/m", "property": "refractive index and optical absorption", "method": {"name": "r²SCAN+rVV10 by independent particles, moved to HSE06's gap, without excitons, local fields, phonons or spin–orbit coupling", "program": "dft", "known_error": "We have no test on magnets, and in our tests on 54 other crystals with direct gaps over 1.2 eV, it missed the refractive index measured below the gap by 3% on average."}, "notes": ["Spin–orbit coupling, which is left out, splits a partly filled f shell, and may change the gap and this spectrum markedly.", "The onsets share the error of HSE06's gap. We have no test on such magnets, and in our tests on four magnetic dioxides of actinides HSE06 missed the measured gap by 0.3 eV on average.", "The remaining notes are on the crystal's structure and ground state.", "Few compounds of Pa have been made, so a missing competing phase is likelier than usual.", "A partly filled 5f shell has several states in r²SCAN, and a calculation can end in one that is up to 0.1 eV per atom above the lowest, with another gap and another ranking of the magnetic orders.", "r²SCAN puts the filled 5f levels of protactinium too high and the empty ones too low, so the real gap may be much wider than r²SCAN's, as it was by 1.5 to 2 eV in our tests of three dioxides.", "r²SCAN+rVV10 can choose the wrong magnetic order, or give one to a crystal that really has none."], "caution": "The crystal's structure or ground state is in some doubt; see the notes after the results.", "values": {"refractive_index_at_long_wavelengths": 2.21, "electronic_permittivity": 4.88, "refractive_index_at_589_nm": 2.34, "refractive_index_at_589_nm_by_polarisation": {"at 44° from a": 2.24, "along b": 2.36, "at 35° from c": 2.44}, "birefringence_at_long_wavelengths": 0.09, "birefringence_at_589_nm": 0.204, "abbe_number": null, "onset_of_direct_absorption_at_1_per_μm_eV": 1.76, "onset_above_band_gap_eV": 0.38, "onset_of_direct_absorption_at_10_per_μm_eV": 3.63, "direct_absorption_at_589_nm_per_μm": 3.8, "efficiency_of_an_ideal_solar_cell_0.5_μm_thick_by_direct_absorption_percent": 24.7}, "structure": {"cell": {"a": 18.604, "b": 4.351, "c": 6.142, "beta": 99}, "sites": [["Hg", "4i", 0.2402, 0, 0.2962], ["Pa", "2a", 0, 0, 0], ["Br", "4i", 0.1069, 0, 0.7499], ["Br", "4i", 0.4293, 0, 0.7425]], "relaxed_in": "r²SCAN+rVV10", "starting_structure": "a calculated one from the Alexandria database"}, "ground_state": {"method": "r²SCAN+rVV10", "program": "dft", "energy_above_hull_meV_per_atom": 135, "magnetic_order": "antiferromagnetic"}, "notes_on_the_results": {"notes": ["Every transition is moved up by 0.58 eV, which makes the least direct gap 1.38 eV, as in HSE06. That is also its band gap.", "The transition across r²SCAN+rVV10's least direct gap is forbidden or nearly so: its Kane energy 2|p|²/m is under 0.01 eV. The first transition at that point whose mean Kane energy is 1 eV or more lies 2.19 eV higher.", "Direct absorption that is under 1 per μm, but can still matter in a thick piece, begins at the least direct gap of 1.38 eV.", "Some polarisation reaches 1 per μm at 1.43 eV, and at 1.96 eV all of them do, a spread of 0.52 eV. The first polarisation lies at 43° from c and the last along b, 87° apart. In between, the strongest absorption falls back to 0.52 per μm, at 1.54 eV.", "Up to 8 eV, the mean ε₂, smoothed by 0.1 eV, has peaks of 5.5 at 4.7 eV and 6.1 at 6.4 eV.", "Light of 589 nm lies above the direct gap, so the index there is the real part of a complex one, which we haven't tested and which can change fast with the wavelength. The mean index doesn't rise from 656 nm to 486, where it is 2.38 and 2.36, so it has no Abbe number.", "Sunlight (AM1.5G) offers 33.7 mA/cm² above the band gap of 1.38 eV, of which a film 500 nm thick on a mirror, with no reflection at its front, absorbs 25.0. With only the radiative loss of a perfect absorber with that gap, a film's efficiency would be 24.7%.", "In a magnet one shift for all transitions is crude, and those within an ion's own shell, which colour many such crystals, are missing. Local fields would lower the index and the absorption most for light polarised perpendicular to its chains. With Pa, spin–orbit coupling could lower the edge by anything from almost nothing to about 1.2 eV, and no value from this spectrum is corrected for that. If p, d or f levels of Hg and Pa form a band edge, spin–orbit coupling mixes them, which can brighten a weak or forbidden transition, though not one that parity forbids, and can shrink the spread between polarisations. r²SCAN+rVV10 misplaces the f levels of Pa, so the transitions from or to them are unreliable.", "The remaining notes are on the crystal's structure and ground state.", "The ground state's moments on protactinium are the spins alone, without the orbital moments that spin–orbit coupling brings. The real moments on protactinium, and their order, may be quite different, or they may vanish."]}, "run_times": {"this_property": ["HSE06 single point with band energies, 2 runs (14 atoms, 18 k-points, bands at 6 k-points, spin-polarised): 14 to 15 min each on 16 vCPUs (Intel Xeon).", "PBEsol+U single point, 2 runs (14 atoms, 8 k-points, spin-polarised): 12 to 80 s each on 4 vCPUs (Intel Xeon).", "PBEsol+U single point (14 atoms, 8 k-points, spin-polarised): 64 s on 16 vCPUs (Intel Xeon).", "PBEsol+U search for the lowest filling of the orbitals (14 atoms, 8 k-points, spin-polarised, light settings): 4.0 min on 4 vCPUs (Intel Xeon).", "r²SCAN+rVV10 single point with independent-particle optics, 2 runs (14 atoms, 80 k-points, spin-polarised): 83 s (1 k-point for the optics, 48 empty bands) and 26 min (108 empty bands, k·p interpolation between the k-points) on 16 vCPUs (Intel Xeon).", "Together these used 16 vCPU-hours."]}}